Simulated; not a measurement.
{"film": "amorphous SrTiO₃", "guest": "Pb", "charge": "+2", "method": "Plane-wave PAW DFT in our DFT code, at Γ, in fixed periodic cells with one added atom of the guest. Many starts were proposed by a learned potential, and r²SCAN found every structure here, with a cutoff of 330 eV, coarse grids and a held total spin. Energies are single points at those structures, with a free spin and the program's search for lower electronic states, in r²SCAN, r²SCAN+rVV10 and PBEsol at 570 eV, and in HSE06 and DD-PBE0 at 510 eV. (The cutoffs are smooth, and the program's warnings quote their upper ends, 10% higher.) Another method may prefer another site, spin or path than r²SCAN's. DD-PBE0 is PBE0 with 1/ε∞ of exact exchange, here 0.26. A full shell with a wide gap was tested for a magnetic state only in r²SCAN. There is no spin–orbit coupling, and no thermal or zero-point term. A cell's highest filled and lowest empty Kohn–Sham levels are given where they lie at the guest, shifted for its images, which can put them outside the gap.", "cells": "The film is modelled by 6 periodic cells, with no surface, which were chosen from 8 for a low energy and a wide gap. First the learned potential PET-MAD-S 1.6 quenched them from the melt at a median rate of about 60 K/ps, with springs to keep hot anions from pairing. r²SCAN, in an earlier build of our DFT code, then aged each by keeping whichever of over 100 local disturbances lowered it, and r²SCAN+rVV10 relaxed it to zero stress. This record uses 2 of them.", "check_against_measurements": "This film and charge haven't been checked. In the method's main check, which it missed, singly charged ions' barriers in SiO₂ and As₂Se₃ were about a quarter too low. Six looser comparisons were from 56% too low to 31% too high, and four disputed or doubtful measurements were missed by factors of 2 to 9.", "known_errors": "Cells' barriers scatter by a median 21% of their mean. A missed chain leaves a barrier too high, and a missed site too low. Searched twice as hard from another seed, 11 barriers under 2.8 eV moved by a mean of 7% (37% at worst). Higher ones are usually too high: 11 moved by a mean of 12% (39% at worst), mostly downwards. The RPA, at r²SCAN's structures, differed from 113 full shells' barriers by a mean of 4%, and VASP's r²SCAN from 14 barriers by 1%. In cells four times as large, 9 barriers at charge +1 moved by a mean of 1.4%, and 3 other saddles weren't found again. Real films have rarer and deeper traps, and other defects, than a few small cells do.", "film_alone": {"atoms_in_a_cell": {"O": 63, "Sr": 21, "Ti": 21}, "density_g_per_cm3": 4.22, "r²SCAN_permittivity_at_Γ_as_a_median_of_three_cells": {"static": 15.32, "optical": 3.8}, "gap_at_Γ_eV": {"r²SCAN": 3.57, "r²SCAN+rVV10": 3.56, "PBEsol": 3.17, "HSE06": 4.8, "DD-PBE0": 5.67}}, "definitions": "A cell's barrier is the highest top on the lowest chain of hops found that takes the guest from its lowest site to a site at least 10 Å away, and counts from the lowest site. The search, in r²SCAN, pulled the guest from the low sites in many directions, ran elastic bands between some of them, converged the saddles that mattered, and relaxed to both sides of each. The other methods were run only at the first site and r²SCAN's one or two highest tops, so they can miss their own highest. It's that atom's own barrier, with no field and no other defect. The charge is the whole cell's, and the barrier has no correction for its images. The film's strain energy is that of its atoms as they stand, with the guest taken away, over the untouched film. Its lasting change compares the last site with the first, each emptied and relaxed. Two of the film's atoms count as bonded up to 0.33 Å over their covalent radii's sum, unless both are Si, Ge, B or P and they share two or more N, O or C neighbours. A bond is listed as broken or made only if their distance also changes by over 0.5 Å, and a metal's contacts with metals, Si or Ge aren't listed.", "this_charge's_mean_energy_over_the_stablest_at_mid-gap_eV": {"r²SCAN": 0.0, "HSE06": 0.0}, "methods_spread_percent_of_r²SCAN's": 15, "methods_agree_on_the_cells'_order": true, "rates": {"about": "log₁₀ of the rate a second of such a move, from each method's mean barrier, with an assumed prefactor of 10¹³ a second, no field, and the film and the charge unchanged. An error of 0.2 eV is 1.5 powers of ten at 400 °C.", "100 °C": {"r²SCAN": -36.0, "r²SCAN+rVV10": -36.3, "PBEsol": -29.1, "HSE06": -34.3, "DD-PBE0": -34.5, "r²SCAN's_slowest_and_fastest_cells": [-41.4, -30.7]}, "400 °C": {"r²SCAN": -14.2, "r²SCAN+rVV10": -14.3, "PBEsol": -10.4, "HSE06": -13.2, "DD-PBE0": -13.4, "r²SCAN's_slowest_and_fastest_cells": [-17.2, -11.2]}}, "by_cell": {"cell 1": {"search": "4 paths that a learned potential proposed, 205 pulls and 9 bands met 109 sites and 22 converged saddles, in 12,187 force calls, of which the last 5,064 gained little or nothing.", "r²SCAN": {"lowest_site": {"film's_bonds_changed": {"broken": {"Sr–O": 14, "Ti–O": 1}, "made": {"Sr–O": 10, "Ti–O": 1}}, "neighbours_Å": "O 2.27, O 2.33, O 2.49, O 2.57, O 2.63", "guest's_Bader_charge_e": 1.29, "cell's_moment_μB": 0, "highest_filled_level": {"over_the_film's_valence_edge_eV": -0.33, "share_on_the_guest": 0.15}, "film's_strain_energy_eV": 2.38, "atoms_within_3.6_Å_of_the_guest_xyz": "O 1.46 -1.59 0.73; O -0.52 -1.66 -1.54; O -0.60 0.10 2.42; O -2.43 -0.14 -0.82; O 1.65 0.16 -2.04; Ti 1.00 -1.29 -2.82; Ti -1.98 -0.64 -2.55; Sr -2.67 2.20 -0.59; Sr 3.49 -0.71 -0.44"}, "highest_top": {"distance_from_the_lowest_site_Å": 9.7, "film's_bonds_changed_since_then": {"broken": {"Sr–O": 15, "Ti–O": 1}, "made": {"Sr–O": 15, "Ti–O": 2}}, "neighbours_Å": "O 2.29, O 2.34, O 2.54, Sr 3.20", "guest's_Bader_charge_e": 1.3, "cell's_moment_μB": 0, "highest_filled_level": {"over_the_film's_valence_edge_eV": -0.13, "share_on_the_guest": 0.13}, "film's_strain_energy_eV": 4.65, "atoms_within_3.6_Å_of_the_guest_xyz": "O -0.06 2.29 0.20; O 2.04 0.08 1.14; O -0.99 -2.27 -0.58; O 0.03 -1.87 2.00; O -2.09 1.27 -1.31; O -1.85 1.17 1.91; Ti -2.04 2.21 0.36; Ti 1.78 -1.34 2.28; Sr -0.73 -1.01 -2.94; O 2.58 -0.12 -1.98; Sr 2.45 2.13 -0.81; Sr 0.41 2.05 2.79; Ti -1.37 -3.14 1.01"}, "hops": [{"top_eV": 3.26, "top_is": "the highest point of a pull or a band, as no saddle converged", "neighbours_at_the_top_Å": "O 2.21, O 2.26, O 2.40, Sr 3.26, Sr 3.26", "next_site_eV": 2.94, "neighbours_there_Å": "O 2.24, O 2.27, O 2.29, Sr 3.09, Sr 3.18, Sr 3.38", "guest_moves_Å": 1.8, "film's_largest_move_Å": 3.2}, {"top_eV": 3.15, "neighbours_at_the_top_Å": "O 2.19, O 2.27, O 2.49, Sr 3.04, Sr 3.11, Sr 3.82", "next_site_eV": 0.6, "neighbours_there_Å": "O 2.47, O 2.54, O 2.54, O 2.54", "guest_moves_Å": 3.3, "film's_largest_move_Å": 0.7}, {"top_eV": 3.29, "neighbours_at_the_top_Å": "O 2.24, O 2.26, O 2.34, O 2.43", "next_site_eV": 0.51, "neighbours_there_Å": "O 2.32, O 2.38, O 2.44, O 2.59", "guest_moves_Å": 3.9, "film's_largest_move_Å": 3.5, "lesser_sites_passed": 1}, {"neighbours_at_the_top_Å": "O 2.29, O 2.34, O 2.54, Sr 3.20", "next_site_eV": 2.86, "neighbours_there_Å": "O 2.21, O 2.37, O 2.43, Sr 3.11, Sr 3.54", "guest_moves_Å": 6.6, "film's_largest_move_Å": 2.6, "lesser_sites_passed": 5}], "film's_bonds_changed_at_the_end": {"broken": {"Sr–O": 17, "Ti–O": 2}, "made": {"Sr–O": 18, "Ti–O": 1}}, "lasting_change_in_the_film_eV": 1.18}}, "cell 2": {"search": "3 paths that a learned potential proposed, 165 pulls and 14 bands met 83 sites and 16 converged saddles, in 8,214 force calls, of which the last 4,629 gained little or nothing.", "r²SCAN": {"lowest_site": {"film's_bonds_changed": {"broken": {"Sr–O": 7, "Ti–O": 1}, "made": {"Sr–O": 9}}, "neighbours_Å": "O 2.23, O 2.40, O 2.41, O 2.70, Sr 3.80", "guest's_Bader_charge_e": 1.35, "cell's_moment_μB": 0, "film's_strain_energy_eV": 3.33, "atoms_within_3.6_Å_of_the_guest_xyz": "O -1.53 -1.26 1.01; O 0.96 -0.23 2.19; O -1.26 1.88 0.82; O -0.67 -2.25 -1.32; O 2.14 -1.91 0.25; O -0.38 2.67 -1.57; O -2.95 -0.37 -1.07; Ti 2.70 -0.61 1.59; O 3.03 0.85 0.64; Ti -2.17 -2.37 -0.41; Sr -3.25 0.52 1.31; Sr 1.00 -1.66 -2.98"}, "highest_top": {"distance_from_the_lowest_site_Å": 2.1, "film's_bonds_changed_since_then": {"broken": {"Sr–O": 12, "Ti–O": 1}, "made": {"Sr–O": 13, "Ti–O": 1}}, "neighbours_Å": "O 2.16, O 2.26, O 2.27, O 2.44, O 2.72, Sr 3.11", "guest's_Bader_charge_e": 1.23, "cell's_moment_μB": 0, "highest_filled_level": {"over_the_film's_valence_edge_eV": 0.22, "share_on_the_guest": 0.2}, "film's_strain_energy_eV": 4.46, "atoms_within_3.6_Å_of_the_guest_xyz": "O -0.15 -2.09 0.53; O -2.14 0.50 0.54; O -1.20 -0.22 -1.92; O 2.42 0.35 -0.14; O 0.34 1.84 1.97; Ti 2.14 1.70 1.37; Ti -2.87 -0.41 -1.00; Sr -1.03 2.40 -1.68; Sr -1.36 0.21 2.89; Sr -0.44 -2.68 -1.99; O 2.05 -1.46 -2.41; Ti 3.22 -0.97 -1.09; O -2.71 -2.24 -0.55"}, "hops": [{"top_eV": 3.13, "neighbours_at_the_top_Å": "O 2.19, O 2.31, O 2.37, O 2.41, Sr 3.01", "next_site_eV": 2.87, "neighbours_there_Å": "O 2.22, O 2.23, O 2.36, O 2.40, O 2.61, Sr 3.08", "guest_moves_Å": 1.9, "film's_largest_move_Å": 4.8}, {"top_eV": 3.23, "neighbours_at_the_top_Å": "O 2.16, O 2.26, O 2.27, O 2.44, O 2.72, Sr 3.11", "next_site_eV": 2.27, "neighbours_there_Å": "O 2.26, O 2.27, O 2.35, O 2.47, O 2.63, Sr 3.06, Sr 3.12", "guest_moves_Å": 0.9, "film's_largest_move_Å": 1.9}, {"top_eV": 3.03, "neighbours_at_the_top_Å": "O 2.19, O 2.34, O 2.49, O 2.71, Ti 2.79, Sr 3.08", "next_site_eV": 0.81, "neighbours_there_Å": "O 2.22, O 2.32, O 2.63, Sr 3.27, Sr 3.45", "guest_moves_Å": 5.4, "film's_largest_move_Å": 2.8, "lesser_sites_passed": 4}, {"top_eV": 2.16, "neighbours_at_the_top_Å": "O 2.27, O 2.35, O 2.40, O 2.64", "next_site_eV": 0.31, "neighbours_there_Å": "O 2.30, O 2.32, O 2.37, O 2.56, O 2.65, Sr 3.29", "guest_moves_Å": 3.6, "film's_largest_move_Å": 2.8}, {"top_eV": 1.53, "neighbours_at_the_top_Å": "O 2.22, O 2.28, O 2.34, Sr 3.21", "next_site_eV": 1.02, "neighbours_there_Å": "O 2.28, O 2.38, O 2.38, O 2.44", "guest_moves_Å": 2.5, "film's_largest_move_Å": 1.1}], "film's_bonds_changed_at_the_end": {"broken": {"Sr–O": 18}, "made": {"Sr–O": 15}}, "lasting_change_in_the_film_eV": -1.4}}}, "doubts": ["Some of these results are doubtful; see the notes after them."], "notes_on_the_results": {"doubts": ["In cell 1 the guest leaves the film damaged, so a lower way probably exists, which may be a collective one."]}, "run_times": ["further relaxations at one charge, in r²SCAN at the searches' cutoff, in our DFT code, 2 runs (106 atoms): 70 to 80 s each on one H100.", "a stretch of the search for hops, in r²SCAN at the searches' cutoff, in our DFT code, 4 runs (106 atoms): 298 to 887 s each on one H100.", "searches for saddles and their ends with a learned potential, and not DFT, 4 runs (106 atoms): 234 to 463 s each on one shared H100.", "saddles from proposed paths, in r²SCAN at the searches' cutoff, in our DFT code, 2 runs (106 atoms): 78 to 92 s each on one H100.", "single points in r²SCAN, with the search for lower states, in our DFT code, 8 runs (105 to 106 atoms): 167 to 1,106 s each on 8 vCPUs (AMD EPYC 9755).", "single points in r²SCAN, then r²SCAN+rVV10, then PBEsol, with the search for lower states, in our DFT code, 5 runs (106 atoms): 207 to 273 s each on 8 vCPUs (AMD EPYC 9755).", "single points in HSE06, then DD-PBE0, with the search for lower states, in our DFT code, 5 runs (106 atoms): 18 to 33 s each on one H100.", "relaxations of the film with the guest taken out, in r²SCAN at the searches' cutoff, in our DFT code, 2 runs (105 atoms): 607 to 692 s each on 4 vCPUs (AMD EPYC 9755)."]}